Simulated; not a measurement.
{"material": "P4/mmm FePt(100) on Pm-3m NdZn(100)", "family": "joints between two conductors", "design": {"substrate": "NdZn", "film": "FePt", "fit": 1}, "method": "Our DFT code. r²SCAN+rVV10 with PAW at 480 eV and a dipole correction, on two stoichiometric slabs that meet at one interface, in vacuum. Each slab is about 12 Å thick. The learned potential PET-MAD, with D3, thins the strained film, relaxes each slab's far face, and searches the placings of a few stored endings. It moves a magnetic metal, and some other magnets, only as a whole, and those thin as a usual metal does. For up to three pairs of endings, DFT then relaxes up to 6 Å on each side of the interface, with the rest of the film rigid, and the same atoms of each slab alone. The values are those of the pair with the highest work of separation less the cost of its two cuts, which is the potential's less what the bare slabs gain in DFT. The crystals were relaxed once beforehand in VASP's r²SCAN+rVV10, and PET-MAD ranked their faces.", "check_against_measurements": {"summary": "The works were compared with published values for 30 pairs. The 6 pairs of solid elements, whose values rest on estimated surface energies, were 0.27 J/m² off (root mean square), but the 24 of a metal on a carbide, nitride or boride, mostly measured as liquid drops and then raised by 28% (the median by which the solid metals' calculated surface energies exceed their liquids' measured surface tensions), were 1.3 J/m² too high on average, and their differences hardly beat predicting none (1.15 against 1.26 J/m²). The work functions of 41 faces, nearly all of elements, were 0.31 eV off, and 0.11 eV too low on average. Works between other compounds, and the distance, are unchecked. About a fifth of the library was added after this comparison: most of its magnets, ordered alloys and semimetals, every crystal of over 24 atoms, and those with Pr, Nd or a noble gas.", "properties": {"work of separation": {"bar": "missed, with an error in a change of 1.18 J/m², against a bar of 0.45 and 1.44 for predicting no change", "least_change_taken_as_resolved": "1.45 J/m²"}, "contact potential": {"bar": "missed, with an error in a change of 0.41 eV, against a bar of 0.30 and 0.82 for predicting no change", "least_change_taken_as_resolved": "0.45 eV"}}}, "no_result": "The electrons did not reach self-consistency.", "run_times": ["structure search with the learned potential PET-MAD and D3 (64 atoms): 102 s on 16 vCPUs (AMD EPYC).", "r²SCAN+rVV10 relaxation of a slab in our DFT code, 3 runs (24 to 64 atoms): 192 to 5,026 s each on 16 vCPUs (AMD EPYC, Intel Xeon).", "a step, with no result: 4,018 s on 16 vCPUs (AMD EPYC).", "r²SCAN+rVV10 relaxation of a slab in our DFT code, 4 runs (64 atoms): 2,447 to 5,471 s each on 16 vCPUs (AMD EPYC).", "r²SCAN+rVV10 relaxation of a slab in our DFT code, 2 runs (40 atoms): 110 to 137 s each on 16 vCPUs (AMD EPYC).", "r²SCAN+rVV10 single point of a slab in our DFT code, 4 runs (24 to 64 atoms): 96 to 1,296 s each on 16 vCPUs (Intel Xeon).", "r²SCAN+rVV10 single point of a slab in our DFT code (24 atoms): 133 s on 16 vCPUs (Intel Xeon).", "a step, with no result as it stopped with an error, 2 runs: 3,603 to 7,210 s each on 16 vCPUs (Intel Xeon)."]}